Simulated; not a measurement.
{"formula": "C4H6MnO5", "space_group": "Pna2_1", "property": "magnetocrystalline anisotropy and orbital moments", "method": {"name": "r²SCAN with spin–orbit coupling, by second variation with a local stand-in for r²SCAN's exchange–correlation kernel in the spins' response", "program": "dft", "known_error": "On insulators with first-row d³ or high-spin d⁵ ions in our tests, it missed the measured anisotropy by up to 0.35 meV per magnetic atom."}, "notes": ["Spin–orbit coupling is added to the collinear state by second variation. In r²SCAN the spin moments within atomic spheres are Mn ±4.18 μB. This calculation leaves out the U, so its moments and gap differ from the ground state's. Without spin–orbit coupling, and on a rough k-mesh, the gap is about 3.0 eV.", "The finest k-mesh has 216 points, with 330 empty bands and a smearing of 0.05 eV.", "The anisotropy is for 0 K, and includes the dipolar energy.", "The remaining notes are on the crystal's structure and ground state.", "In our tests on oxides of divalent Mn or Ni, the gap in r²SCAN with a U was mostly too narrow, by up to 1.8 eV.", "r²SCAN+U+rVV10 can choose the wrong magnetic order, or give one to a crystal that really has none."], "caution": "Some of these results are doubtful; see the notes after them.", "values": {"anisotropy_constant_MJ_per_m3": 0.01, "anisotropy_energy_meV_per_magnetic_atom": 0.0099, "easy_axis": "c", "hard_axis": "a", "direction_is_clear_of_the_known_error": false}, "structure": {"cell": {"a": 8.054, "b": 8.24, "c": 9.45}, "sites": [["Mn", "4a", 0.2172, 0.2177, 0], ["H", "4a", -0.0042, 0.3563, 0.2389], ["H", "4a", 0.0302, 0.7528, 0.9839], ["H", "4a", 0.0027, 0.0441, 0.1573], ["H", "4a", 0.1566, 0.1815, 0.405], ["H", "4a", 0.1606, 0.3404, 0.5316], ["H", "4a", 0.1818, -0.0011, 0.2177], ["C", "4a", 0.0345, 0.4484, 0.8824], ["C", "4a", 0.0668, 0.4128, 0.3239], ["C", "4a", 0.0902, 0.2876, 0.4443], ["C", "4a", 0.2375, 0.4595, 0.2661], ["O", "4a", 0.029, 0.6507, 0.4713], ["O", "4a", 0.1205, 0.032, 0.1329], ["O", "4a", 0.1794, 0.0715, 0.82], ["O", "4a", 0.1855, 0.4354, 0.8515], ["O", "4a", 0.2052, 0.8752, 0.6648]], "relaxed_in": "r²SCAN+U+rVV10 (U = 1.7 eV on Mn)", "starting_structure": "a measured one from the Crystallography Open Database"}, "ground_state": {"method": "r²SCAN+U+rVV10", "program": "dft", "energy_above_hull_meV_per_atom": 92, "magnetic_order": "antiferromagnetic"}, "notes_on_the_results": {"notes": ["In the calculated order, spins are opposed in all of the Mn–Mn pairs at 4.06 Å. The real crystal's pattern can be another.", "The easiest direction comes out as c. Spins along b cost 0.0099 meV per magnetic atom more, and along a, the hardest, 0.0616. The barrier between the first two is K = 0.0101 MJ/m³, to within about 0.0001 from the k-points and their smearing. K is less than semilocal functionals usually miss by in an insulator, so which direction is easier isn't settled.", "In meV per magnetic atom, the energy along b less that along c is made of +0.0098 from spin–orbit coupling in second variation and +0.0001 from the dipolar fields of every atom's moment, an anion's too (without a sample's shape). Half the change in each element's spin–orbit energy is Mn +0.0093, H +0.0000, C +0.0001, O +0.0006. That splits what two elements cause together equally between them, and would add up to the first part if second order were exact.", "Orbital moments within atomic spheres are all under 0.002 μB."]}, "run_times": {"this_property": ["r²SCAN single point with force-theorem magnetic anisotropy, 2 runs (64 atoms, 3×3×3 k-mesh, spin-polarised): 3.9 min and 19 min (6×6×6 k-mesh for the non-self-consistent bands) on 16 vCPUs (AMD EPYC).", "pymatgen, Ewald sums of magnetic dipoles: 1 s on 4 vCPUs (AMD EPYC).", "Together these used 6.2 vCPU-hours."]}}